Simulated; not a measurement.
{"formula": "Ca2GeO4", "space_group": "Pnma", "property": "vacancy", "of": {"defect": "Ca vacancy", "site": ["Ca", "4a", 0, 0, 0], "charge": 0}, "method": {"name": "r²SCAN supercell, relaxed in a fixed cell", "program": "dft", "known_error": "In 25 pure metals the vacancy's energy was 0.3 eV from the measured one on average and up to 1.1 eV off, and five vacancies other than O's in compounds with a gap were 0.2 to 1.1 eV too low; no alloy or metallic compound was checked, and of magnetic compounds only two oxides, whose O vacancies were 0.3 and 0.9 eV too high."}, "notes": ["It is in a supercell of 112 atoms that repeats every 12.5 Å.", "In the compound the chemical potential of Ca is at most its element's, and wherever it is lower, the vacancy costs less by as much.", "Only the neutral defect was calculated, though in a crystal with a gap a charged one may cost less.", "An element's sites are numbered in the order in which the structure lists them.", "The remaining notes are on the crystal's structure and ground state.", "The gap in r²SCAN is typically 20 to 30% too narrow, by our tests."], "caution": "Some of these results are doubtful; see the notes after them.", "structure": {"cell": {"a": 11.388, "b": 6.778, "c": 5.238}, "sites": [["Ca", "4a", 0, 0, 0], ["Ca", "4c", 0.2204, 0.25, 0.4922], ["Ge", "4c", 0.4039, 0.25, 0.9303], ["O", "4c", 0.0461, 0.25, 0.7124], ["O", "4c", 0.4072, 0.25, 0.2634], ["O", "8d", 0.1637, 0.5438, 0.2837]], "relaxed_in": "r²SCAN", "starting_structure": "a measured one from the Crystallography Open Database"}, "values": {"formation_energy_with_its_atom_put_in_its_element_eV": 10.38, "the_same_with_no_atom_moved_eV": 10.96, "element_as": "fcc Ca (space group Fm-3m)", "change_of_net_moment_muB": 2.0}, "ground_state": {"method": "r²SCAN", "program": "dft", "energy_above_hull_meV_per_atom": 0, "magnetic_order": "none"}, "notes_on_the_results": {"notes": ["Of the sites that DFT relaxed, the cheapest is Ca1.", "Relaxing moves the nearest atoms: 6 O by 0.08 to 0.24 Å outwards.", "The crystal's gap in r²SCAN is 4.32 eV, and the vacancy leaves 2.0 empty states about 0.3 eV above the valence band.", "Many real oxides, nitrides and halides trap a hole on one or two anions beside a cation's vacancy, and a functional without exact exchange tends to spread it. So such a vacancy's empty levels may lie much deeper in the gap, and nothing here shows that it is a shallow acceptor.", "A learned potential (PET-OMat) gave DFT its first guess, and found no other low minimum by pushing the atoms around this vacancy. Four further starting structures for DFT, on one of the sites, had a new bond between two of the vacancy's anions. Those gave no clearly lower form. Also relaxed: Ca1 from a starting structure with bonded anions, 0.46 eV higher (its largest move is O's 1.11 Å, its shortest new contact is O–O at 1.49 Å and its highest filled level lies about 0.4 eV above the valence band); Ca1 from a starting structure with bonded anions, 0.99 eV higher (its largest move is O's 0.95 Å, its shortest new contact is O–O at 1.56 Å and its highest filled level lies about 0.7 eV above the valence band); Ca1 from a starting structure with bonded anions, 1.47 eV higher (its largest move is O's 1.70 Å, its shortest new contact is O–O at 1.51 Å and its highest filled level lies about 0.6 eV above the valence band); Ca1 from a starting structure with bonded anions, 1.76 eV higher. A further site was relaxed only with that potential, which puts Ca2 higher, though it can misrank them.", "The remaining notes are on the crystal's structure and ground state.", "Learned potentials relaxed some other structures of this formula and put them higher, and DFT didn't calculate them, so one may still be lower."]}, "run_times": {"this_property": ["The learned potential PET-OMat, relaxations of a supercell with a vacancy (111 atoms, 2 defect positions): 90 s on 16 vCPUs (Intel Xeon).", "r²SCAN relaxation in a fixed cell, 7 runs (4 k-points): from 36 s (111 atoms, 5 steps) to 2.0 min (111 atoms, spin-polarised, 8 steps) on 16 vCPUs (AMD EPYC), summing to 9.0 min.", "r²SCAN single point, 14 runs (111 atoms, spin-polarised): from 51 s (4 k-points) to 2.2 min (16 k-points) on 16 vCPUs (AMD EPYC), summing to 16 min.", "r²SCAN single point, 2 runs (28 atoms): 15 s (16 k-points) and 29 s (64 k-points) on 4 vCPUs (AMD EPYC).", "Together these used 7.2 vCPU-hours.", "Its runs, timed or not, include those on the perfect crystal, but not any shared ones behind its element's energy."]}}